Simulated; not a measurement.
{"formula": "MgCl2", "space_group": "R-3m", "property": "band gap under pressure", "method": {"name": "r²SCAN+rVV10, from cells of slightly less and more volume with the shape and atoms relaxed, at 0 K", "program": "dft", "known_error": "In our tests of r²SCAN on nine mostly stiff crystals without moments, the gap's dE/d ln V was on average 1.0 eV from the measured one and its dE/dP 7 meV per GPa, though a soft crystal's error per GPa can be many times that."}, "notes": ["Its molecules, chains or layers are only weakly bound to one another, so the modulus, and any slope per GPa, is rough.", "The remaining notes are on the crystal's structure and ground state.", "The gap of a halide in r²SCAN+rVV10 is typically 25 to 35% too narrow, by our tests."], "caution": "Some of these results are doubtful; see the notes after them.", "structure": {"cell": {"a": 3.624, "c": 17.513}, "sites": [["Mg", "3a", 0, 0, 0], ["Cl", "6c", 0, 0, 0.2553]], "relaxed_in": "r²SCAN+rVV10", "starting_structure": "a calculated one from the Materials Project"}, "values": {"gap_slope_with_pressure_meV_per_GPa": 11.5, "gap_slope_with_log_volume_eV": -0.23, "least_direct_gap_slope_with_log_volume_eV": -0.23, "hydrostatic_bulk_modulus_GPa": 19.9}, "ground_state": {"method": "r²SCAN+rVV10", "program": "dft", "energy_above_hull_meV_per_atom": 0, "band_gap_eV": 6.35, "magnetic_order": "none"}, "notes_on_the_results": {"notes": ["With 2% less and more volume (steps of 0.02 in ln V), and the shape and atoms relaxed, the pressure changes by +0.44 and −0.35 GPa, which is a bulk modulus of 19.9 GPa. Each 1% of volume changes a by 0.14% and c by 0.71%.", "The r²SCAN+rVV10 gap changes by +5 meV when squeezed and by −4 meV when stretched, so dE/d ln V is −0.23 eV and dE/dP is 11.5 meV per GPa.", "The gap stays direct, so the least direct gap has nearly the same slope.", "A slope of under 1 eV in the volume is within the method's error, so even its sign is unsure."]}, "run_times": {"this_property": ["r²SCAN+rVV10 relaxation in a fixed cell, 5 runs (3 atoms, 700 k-points): from 7 s (1 step) to 10 s (2 steps) on 4 vCPUs (AMD EPYC), summing to 43 s.", "r²SCAN+rVV10 single point with band energies, 3 runs (3 atoms, 196 k-points, bands at 35 k-points): 4 to 5 s each on 4 vCPUs (AMD EPYC), summing to 13 s.", "Together these used 3.7 vCPU-minutes."]}}